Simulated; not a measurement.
{"formula": "KAlP2O7", "space_group": "P2_1/c", "property": "Bader charges", "method": {"name": "r²SCAN, with Bader's analysis of the density", "program": "our DFT code", "known_error": "In our tests on over 100 crystals, our DFT code's and VASP's mean charges of an element differed by 0.01 e in the median, and by about 0.3 e at most, in perchlorates, where our DFT code's match a calculation with all the electrons."}, "notes": ["A Bader charge is not an oxidation state: in a salt it's usually smaller, and in an alloy it also counts how the atoms share the space.", "Our own script averages the atoms' charges, and gives any maximum of the density on a bond between two like atoms of a non-metal or metalloid to those atoms.", "The remaining notes are on the crystal's structure and ground state.", "The gap in r²SCAN is typically 20 to 30% too narrow, by our tests."], "structure": {"cell": {"a": 7.336, "b": 9.673, "c": 8.065, "beta": 106.99}, "sites": [["K", "4e", 0.1785, 0.1807, 0.0561], ["Al", "4e", 0.2369, 0.5998, 0.2607], ["P", "4e", 0.1291, 0.5961, 0.8326], ["P", "4e", 0.4373, 0.6328, 0.6897], ["O", "4e", 0.0169, 0.5034, 0.2766], ["O", "4e", 0.0866, 0.74, 0.7552], ["O", "4e", 0.1482, 0.5915, 0.0216], ["O", "4e", 0.3211, 0.6048, 0.5052], ["O", "4e", 0.3305, 0.5489, 0.8084], ["O", "4e", 0.3635, 0.0725, 0.7639], ["O", "4e", 0.4448, 0.7163, 0.2458]], "relaxed_in": "r²SCAN", "starting_structure": "a measured one from the Crystallography Open Database"}, "values": {"mean_charges_e": {"K": 0.89, "Al": 2.63, "P": 3.9, "O": -1.62}, "mean_basin_volumes_Å3": {"K": 19.5, "Al": 3.2, "P": 2.8, "O": 15.2}}, "ground_state": {"method": "r²SCAN", "program": "our DFT code", "energy_above_hull_meV_per_atom": 0, "magnetic_order": "none"}, "run_times": {"this_property": ["Our DFT code, r²SCAN single point with Bader charges (44 atoms, 72 k-points): 32 s on 16 vCPUs (AMD EPYC)."]}}